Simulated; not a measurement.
{"formula": "Zn2SnSe4", "space_group": "I-42m", "property": "relaxed structure and formation energy", "method": {"name": "r²SCAN+rVV10", "program": "dft", "known_error": "On compounds with a large volume per atom in our tests, it missed measured formation enthalpies by 0.06 eV per atom and volumes by 1.7% on average. Its competing phases and elements may have used one too. Put on one zero, their energies agreed within 0.13 meV per atom in nine of ten, but about one magnetic run in fifty ended in another state."}, "notes": ["A learned potential took the relaxation's first steps, and DFT finished it. No distortion of lower symmetry was looked for, except any that an order of spins or orbitals brings, so the crystal may be unstable against one.", "The values with spin–orbit coupling rest on a further run, with no atom moved. All the others leave it out.", "The hull is built from a list of measured and predicted phases of these elements, in the same method. Most of those were relaxed by a learned potential and then loosely by DFT, which in a few left the potential's cell as it was.", "The formation energy is relative to hcp Zn, grey Sn and trigonal Se.", "The gap in r²SCAN+rVV10 is typically 20 to 30% too narrow, by our tests.", "With spin–orbit coupling a gap in r²SCAN+rVV10 is usually too narrow, so it needn't be nearer the real one than the gap without."], "structure": {"cell": {"a": 5.627, "c": 11.143}, "sites": [["Zn", "4d", 0, 0.5, 0.25], ["Sn", "2a", 0, 0, 0], ["Se", "8i", 0.229, 0.229, 0.378]], "relaxed_in": "r²SCAN+rVV10", "before_relaxation": {"source": "a calculated one, made by putting other elements into a structure from the Materials Project or the Crystallography Open Database and relaxing it with the learned potential PET-OMat", "space_group": "I-42m", "cell": {"a": 5.762, "c": 11.292}, "sites": [["Zn", "4d", 0, 0.5, 0.25], ["Sn", "2a", 0, 0, 0], ["Se", "8i", 0.2318, 0.2318, 0.3773]]}}, "values": {"formation_energy_eV_per_atom": -0.638, "energy_above_hull_meV_per_atom": 25, "cohesive_energy_eV_per_atom": 3.16, "band_gap_eV": 1.43, "gap_is_direct": true, "least_direct_gap_eV": 1.43, "density_g_per_cm3": 5.32, "volume_Å3_per_atom": 25.2, "magnetic_order": "none", "formation_energy_with_spin_orbit_eV_per_atom": -0.636, "band_gap_with_spin_orbit_eV": 1.33, "least_direct_gap_with_spin_orbit_eV": 1.33, "dimensions_of_bonding": 3, "is_polar": false, "nearest_neighbours_Å": {"Zn–Se": 2.45, "Sn–Se": 2.55}, "neighbours": {"Zn": "4 Se at 2.45 Å [ZnSe₄ tetrahedron]", "Sn": "4 Se at 2.55 Å [SnSe₄ tetrahedron, angles 107 to 116°]", "Se": "2 Zn at 2.45 Å and 1 Sn at 2.55 Å"}, "shortest_distances_of_other_pairs_Å": {"Zn–Sn": 3.96, "Zn–Zn": 3.98}, "lowest_mixture_of_other_formulas": [{"formula": "ZnSe", "space_group": "F-43m", "share_of_atoms": 0.571, "formation_energy_eV_per_atom": -0.828, "structure_is_from": "the Materials Project"}, {"formula": "SnSe2", "space_group": "P-3m1", "share_of_atoms": 0.429, "formation_energy_eV_per_atom": -0.443, "structure_is_from": "the Materials Project"}], "energy_above_that_mixture_meV_per_atom": 25}, "notes_on_the_results": {"notes": ["Through its 4 Se, Zn shares corners with 4 Zn (Zn–Se–Zn 108°) and 4 Sn. Through its 4 Se, Sn shares corners with 8 Zn.", "Another structure of this formula, one built by analogy with a form of Hg₂SnSe₄, in space group I-4, lies 2 meV per atom above the crystal, which counts as a tie, and has nearly the same volume.", "The relaxed crystal is itself among the listed phases, one built by analogy.", "No moments survive from a start with parallel spins.", "The band gap is direct, at Γ."]}, "run_times": {"relaxation_and_ground_state": ["The learned potential PET-MAD, first guess at the structure, which DFT may not use (7 atoms): 14 s on 4 vCPUs (AMD EPYC).", "r²SCAN+rVV10 single point, 3 runs (7 atoms): from 7 s (32 k-points) to 13 s (75 k-points, spin-polarised) on 4 vCPUs (AMD EPYC), summing to 32 s.", "r²SCAN+rVV10 relaxation (7 atoms, 75 k-points, 6 steps): 16 s on 4 vCPUs (AMD EPYC).", "r²SCAN+rVV10 single point with band energies, 2 runs (7 atoms, 75 k-points): 7 s (bands at 3 k-points) and 13 s (bands at 38 k-points) on 4 vCPUs (AMD EPYC).", "r²SCAN+rVV10+SOC single point with band energies (7 atoms, 32 k-points, bands at 8 k-points): 18 s on 4 vCPUs (AMD EPYC).", "r²SCAN+rVV10+SOC single point with band energies (7 atoms, 32 k-points, with a search for the band edges over many further k-points): 16 s on 16 vCPUs (AMD EPYC).", "Together these used 11 vCPU-minutes."]}}